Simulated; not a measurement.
{"formula": "HgAsBr", "space_group": "P2_1/m", "property": "electric field gradients and quadrupole couplings", "method": {"name": "r²SCAN+rVV10", "program": "dft", "known_error": "These runs use's own PAW data, which differ from the ground state's."}, "notes": ["The gradients are for atoms at rest. Vzz is the tensor's principal value of largest size. A coupling is the size of eQVzz/h, for the isotope's tabulated quadrupole moment Q (Stone, IAEA, INDC(NDS)-0833, 2021).", "Spin–orbit coupling is left out, which can move the gradients at and beside Hg. In our tests it moved some heavy elements' by next to nothing, and Bi's in Bi₂Se₃ by over half.", "We haven't compared a gradient at Hg with measurement, so the known error doesn't cover it.", "The remaining notes are on the crystal's structure and ground state.", "The gap in r²SCAN+rVV10 is typically 20 to 30% too narrow, by our tests."], "caution": "Some of these results are doubtful; see the notes after them.", "values": {"sites": {"Hg": {"Vzz_1e21_V_per_m2": -33.6, "asymmetry": 0.43, "Vzz_axis": "towards a neighbouring As", "isotope": "201Hg", "quadrupole_coupling_size_MHz": 314, "highest_NQR_line_MHz": 162}, "As": {"Vzz_1e21_V_per_m2": -10.6, "asymmetry": 0.03, "isotope": "75As", "quadrupole_coupling_size_MHz": 79.6, "highest_NQR_line_MHz": 39.8}, "Br": {"Vzz_1e21_V_per_m2": 11.2, "asymmetry": 0.93, "isotope": "79Br", "quadrupole_coupling_size_MHz": 83.9, "highest_NQR_line_MHz": 47.5}}}, "structure": {"cell": {"a": 6.418, "b": 3.667, "c": 7.798, "beta": 101.4}, "sites": [["Hg", "2e", 0.2128, 0.25, 0.3376], ["As", "2e", 0.1335, 0.25, 0.0079], ["Br", "2e", 0.7222, 0.25, 0.3912]], "relaxed_in": "r²SCAN+rVV10", "starting_structure": "a calculated one from the Alexandria database"}, "ground_state": {"method": "r²SCAN+rVV10", "program": "dft", "energy_above_hull_meV_per_atom": 60, "magnetic_order": "none"}, "notes_on_the_results": {"notes": ["Where the asymmetry is near 1, Vzz's sign and axis say little."]}, "run_times": {"this_property": ["r²SCAN+rVV10 single point with electric field gradients (6 atoms, 200 k-points): 9 s on 4 vCPUs (Intel Xeon)."]}}